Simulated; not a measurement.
{"formula": "Ag2SnTe2Se", "space_group": "Cmc2_1", "property": "point defect", "of": {"defect": "Sb on Sn's site"}, "method": {"name": "HSE06 supercell at one k-point, with the atoms held where r²SCAN+rVV10 left them after a search in PBEsol, and corrected for its size", "program": "VASP 6.6.1, with our DFT code for the band gap and the permittivities, and pydefect 0.10.1 for the correction"}, "notes": ["Only the nearest neighbours are listed, so longer bonds may be left out.", "The remaining notes are on the crystal's structure and ground state.", "The ground state's two gaps alone don't show whether spin–orbit coupling has inverted the bands.", "r²SCAN+rVV10 puts Cu's and Ag's filled d levels too high, so such a compound's gap is typically 0.6 to 1.1 eV too narrow, and can close."], "caution": "Some of these results are doubtful; see the notes after them.", "structure": {"cell": {"a": 13.449, "b": 7.629, "c": 7.246}, "sites": [["Ag", "8b", 0.1559, 0.1683, 0], ["Sn", "4a", 0, 0.3402, 0.494], ["Te", "8b", 0.1681, 0.1746, 0.379], ["Se", "4a", 0, 0.3385, 0.8631]], "relaxed_in": "r²SCAN+rVV10", "starting_structure": "a calculated one from the Alexandria database"}, "values": {"host_band_gap_eV": 0.54, "stable_charges": [0, -1], "further_charges_may_be_stable": true, "transition_levels": [{"charges": "0/-1", "above_valence_band_eV": null, "below_conduction_band_eV": null}]}, "ground_state": {"method": "r²SCAN+rVV10", "program": "our DFT code", "energy_above_hull_meV_per_atom": 58, "magnetic_order": "none"}, "notes_on_the_results": {"notes": ["Charges from +1 to −1 were calculated, in a supercell of 48 atoms whose images lie 10.5 Å apart. There, at one mean-value k-point, away from Γ, VASP relaxed ten defect structures with PBEsol, and then, with r²SCAN+rVV10, the best at each charge that the defect held. A relaxation stops, often at its first step in the second functional, once it is predicted to gain under 4 meV more in the first or 8 meV in the second, and that gain is counted. One that runs out of steps may have up to 50 meV left. The size correction (after Kumagai and Oba) uses a static permittivity of 12.0 to 14.3 by axis, from our DFT code's perturbation theory with r²SCAN. That functional gives this crystal a direct gap of only 0.20 eV, so the permittivity is a rough one, from a coarse k-mesh that avoids the points of high symmetry.", "VASP then ran HSE06 on two of the defect's structures and on the perfect cell, with the atoms held. Those are the states that were stable in r²SCAN or might become so, and the hybrid hasn't tested any other charge. The valence-band top is the perfect cell's highest level, moved by r²SCAN's step from its k-point to the true top, and the gap of 0.5 eV is HSE06's by our DFT code. These values leave out spin–orbit coupling, which narrows the ground state's gap by 0.09 eV.", "A carrier is widely spread in the hybrid. In so small a cell its exchange with itself and the size correction then make its level too deep, so that isn't settled. In our tests such acceptors came out 0.15 to 0.35 eV deeper than measured.", "As the Fermi level rises through the gap, the defect's charge goes from 0 to −1. (0/−1) isn't settled, and came out 0.21 eV above the valence-band top and 0.32 eV below the conduction-band bottom. No positive state was found to be stable in the gap.", "Counting from the valence-band top, the study from r²SCAN+rVV10's energies, in the same gap, has (0/−1) shallow, about 0.082 eV from the valence-band top by a hydrogen-like model. Not all of that study's levels are settled.", "At a charge of 0, with one unpaired electron, it has 2 Se at 2.71 to 2.97 Å and 2 Te at 2.80 Å, where Sn had 2 Se at 2.63 to 2.67 Å and 2 Te at 2.72 Å, and lies 0.3 Å off the site. At a charge of −1, it has 2 Se at 2.73 to 3.03 Å and 2 Te at 2.83 Å, where Sn had 2 Se at 2.63 to 2.67 Å and 2 Te at 2.72 Å, and lies 0.5 Å off the site.", "At a charge of 0 a carrier has a wide orbital, which in so small a cell gains up to 0.09 eV too much by exchange with itself, so it may be bound that much less.", "The study in r²SCAN has this doubt. By a count of its electrons it could be a donor, but no run at a positive charge gave a state that is counted. r²SCAN's valence band lies above HSE06's, and may cover a donor level. So any level near that band may be wrong, and a positive charge may be stable."], "on_the_method": {"known_error": "Twenty donors' levels were 0.13 eV from measured ones on average, but the eight deeper than 0.1 eV were 0.3 off and the worst 1.2."}}, "run_times": {"this_property": ["Our DFT code, r²SCAN single point, 2 runs (12 atoms): 32 s (36 k-points) and 43 s (5×5×5 k-mesh) on 4 vCPUs (Intel Xeon).", "Our DFT code, r²SCAN single point with band energies, 2 runs (12 atoms, 72 k-points): 37 s (bands at 11 k-points) and 3.5 min (bands at 76 k-points) on 4 vCPUs.", "Our DFT code, HSE06 single point with band energies, 2 runs (12 atoms, 48 k-points): 4.6 min (bands at 2 k-points) and 5.1 min (bands at 4 k-points) on 16 vCPUs (AMD EPYC).", "Our DFT code, HSE06 single point (12 atoms, 48 k-points): 3.4 min on 16 vCPUs (AMD EPYC).", "Our DFT code, r²SCAN single point with band energies (12 atoms, 64 k-points, bands at 4 k-points): 21 s on 4 vCPUs (AMD EPYC).", "Our DFT code, r²SCAN DFPT permittivity and Born charges with their ground state (12 atoms, 3×3×3 k-mesh): 3.4 min on 16 vCPUs (AMD EPYC).", "Our DFT code, r²SCAN DFPT Γ-point phonons with their ground state (12 atoms, 3×3×3 k-mesh): 40 min on 16 vCPUs (AMD EPYC).", "pydefect, finite-size charge corrections, 10 runs: 2 to 3 s each on 4 vCPUs (AMD EPYC), summing to 21 s.", "Its runs, timed or not, include those on the perfect crystal, and the semilocal search for the defect's structures."]}}